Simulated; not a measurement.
{"title": "On amorphous SiO₂ with 4.1 F per nm², AlCl₂(CH₃) hands one Cl to one Si atom, and leaves with one of the surface's halogen atoms", "sort": "barrier of a ligand exchange", "process": "A model of a step in thermal atomic layer etching. Materials and reagents are varied systematically, so this pair needn't be a known or workable etch.", "equation": "F* + AlCl₂(CH₃) → Cl* + AlFCl(CH₃)", "notation": "A star marks what is bound to the surface. Each gas is the one written molecule, though some would condense or form dimers, as those of Al and Ga do strongly.", "surface": "amorphous SiO₂ with 4.1 F per nm². The reacting atom is one of the top Si atoms, chosen for its bonds to F. It starts with 3 O and 1 F as neighbours, of which 1 F is terminal. Only paths that hand the ligand to that atom were searched.", "series": [{"series": "On fluorides and fluorinated surfaces, AlCl₂(CH₃) hands one Cl to a metal atom, and leaves with one of the surface's halogen atoms", "what_changes": "the surface", "here": "amorphous SiO₂ with 4.1 F per nm²"}, {"series": "On amorphous SiO₂ with 4.1 F per nm², a reagent hands one Cl to one Si atom, and leaves with one of the surface's halogen atoms", "what_changes": "the reagent", "here": "AlCl₂(CH₃)"}, {"series": "On amorphous SiO₂ with 4.1 F per nm², a compound of Al hands one Cl to one Si atom, and leaves with one of the surface's halogen atoms", "what_changes": "the ligands that stay", "here": "AlCl₂(CH₃)"}], "method": {"slab": "The slab was cut from a glass that the learned potential PET-MAD-S 1.6 quenched from the melt, and that r²SCAN+rVV10 relaxed to zero stress. Its lower part is held, and the cut bonds there are capped with H or OH. That potential chose which silanols to condense, and annealed the top, and r²SCAN+rVV10 then chose among several forms. F took the place of every silanol's OH, and one Si bears two. A search with that potential then led to a lower form of its top, which DFT confirmed and relaxed. For this record DFT relaxed all but the 43 held atoms of the slab's 95 (Si₂₉H₆O₅₄F₆), in a periodic cell of 12.05 by 12.04 Å at 91° (1.45 nm²) that is 27.5 Å high.", "dft": "Plane-wave PAW DFT, with a cutoff of 570 eV (around which the plane waves fade out), the Γ point alone, Gaussian smearing of 0.02 eV and a dipole correction. Each gas is one molecule in a box, at the same cutoff. Structures were converged on r²SCAN+rVV10's own forces, to 0.03 eV/Å unless a doubt says otherwise, by our optimiser, in which a learned potential only chooses the next point. Each energy is then a single point with a search for lower electronic states, magnetic ones included. The values in HSE06-D3(BJ), rev-vdW-DF2, RPBE and ωB97M-V are such single points on r²SCAN+rVV10's structures, and not those methods' own minima or saddles. RPBE has no dispersion term, so can put a state that dispersion binds, as it does a large adsorbed molecule, far too high.", "search": "Paths were searched with the potential PET-MAD (PET-MAD-S 1.6, learned from r²SCAN without spin), with D3(BJ) added. From 2 choices of reacting atoms it relaxed 335 poses with the bonds half made, tried to climb from 56 of them to saddles, and drove the bonds from 20 other starts, and found 34 paths, repeats included. 3 of the lowest paths were then tried in DFT. The record gives one that runs downhill from the gas if there is one, and otherwise the lowest, preferring those without side reactions. Each saddle has a negative curvature in DFT, and was followed down on both sides. A lower path, or another reaction altogether, may exist. Any barrier between the gas and the path's start wasn't searched for in DFT. Where a path's products lie above its saddle, it was ranked mostly by their energy in the potential. The potential also searched for deeper bound states, from about 30 starts in which the ligand had already passed. By the potential, none was deep enough for its rise to the products to exceed the path's largest.", "clusters": "A value “on a cluster” is the slab's in ωB97M-V, plus the named method's less ωB97M-V's on CH12AlCl2FO4Si3, which is cut from each structure around the reacting atoms, with H on its 9 cut bonds. A gas is its own cluster. Those runs are the DFT code's, all-electron and scalar-relativistic, with the functionals in x2c-TZVPPall with added diffuse functions, and with no counterpoise correction. CCSD(T) is on restricted Hartree–Fock orbitals, with a frozen core and frozen natural orbitals, in x2c-TZVPPall, and MP2 adds the step to x2c-QZVPPall with diffuse functions, without extrapolating. Whatever the cluster leaves out, such as most of a molecule's binding by dispersion, stays the hybrid's. As a test of the cut, the change from r²SCAN+rVV10 to ωB97M-V in the barrier differs by 0.03 eV between cluster and slab, or 3% of that value.", "zero_point_terms": "They are harmonic, from the vibrations of 12 atoms at and around the reacting bonds, with all the others held.", "warnings": "The optimiser's points go through the program's interface for dynamics, which can warn of a trajectory's energy whenever the search jumps to an unrelated structure. A real change of electronic state at a given structure shows against its single point, and is then listed as a doubt."}, "known_errors": ["This sort missed our check against the temperatures at which chlorosilanes begin to exchange Cl for F on fluoride powders, which tests only an order. Over 14 cases, the path's highest point over the free reagent in r²SCAN+rVV10 put 16 of 22 like pairs (73%) in the measured order, where the mark was 75% and chance gives 50%. No other reagent or sort of surface was tested. Si(CH₃)₄, which doesn't react, lay above SiCl₄ on 5 of the 5 fluorides that have both values, where the mark was 5 of 6. No single step's measured barrier was found.", "A search with twice the effort and another seed led DFT to a highest saddle or a product over 0.1 eV lower in 8 of 28 repeated cases (by up to 1.19 eV), and to another sort of outcome in 3. On bare oxides alone, it found a lower one in 4 of 7. A finer k-mesh changed 14 cases' energies by 0.003 eV on average (0.4% of their mean size), and by at most 0.01.", "Molecules and crystals passed our check of the changes between like cases, against measured or tabulated enthalpies, which include the vibrations that these energies lack. r²SCAN+rVV10's mean errors, with their shares of the enthalpies' mean size, were 0.17 eV (5%) for 19 sublimations of halides, 0.10 eV (9%) for 13 gaseous dimers and adducts, 0.31 eV (33%) for 9 gas reactions that each exchange two to four F for Cl (half of it from InF₃ alone) and 0.33 eV (35%) for 4 reactions that form gaseous acetylacetonates. In the first two groups its values mostly lie above the enthalpies. On r²SCAN+rVV10's structures the four shares were 4, 8, 50 and 52% in HSE06-D3(BJ); 11, 10, 39 and 46% in rev-vdW-DF2; 43, 42, 41 and 53% in RPBE; 4, 5, 35 and 24% in ωB97M-V.", "Energies are electronic ones, extrapolated to no smearing, with no zero-point, thermal or entropy terms and no spin–orbit coupling. They hold for this slab and coverage, and the slab's size wasn't varied for this case."], "reacting_bonds": {"site_and_mechanism": "Al goes to a terminal F of the same Si atom", "bonds_to_form": ["Cl98–Si75", "Al96–F90"], "bonds_to_break": ["Al96–Cl98"], "bonds_free_to_break_or_stay": ["F90–Si75"]}, "outcome": "Two saddles were found on the path. The step's largest rise is from the adsorbed complex to the products apart.", "values": [{"quantity": "barrier", "definition": "The energy of saddle 1 less that of the adsorbed complex. It's the path's largest rise from a minimum to a later saddle. The path itself starts 0.22 eV above the latter, and no barrier between those two was calculated.", "eV": {"r²SCAN+rVV10": 1.02, "CCSD(T) on a cluster": 1.13, "HSE06-D3(BJ)": 1.05, "rev-vdW-DF2": 0.95, "RPBE": 0.86, "ωB97M-V": 1.06}, "agreement": "The slab's 4 methods with dispersion span 0.11 eV, or 11% of r²SCAN+rVV10's value.", "zero_point_term_to_add_eV": {"r²SCAN+rVV10": -0.01}}, {"quantity": "saddle's energy from the gas", "definition": "The energy of saddle 1 less that of the reactants apart. It's negative where the saddle lies below the gas's level.", "eV": {"r²SCAN+rVV10": 0.17, "CCSD(T) on a cluster": 0.32, "HSE06-D3(BJ)": 0.15, "rev-vdW-DF2": 0.26, "RPBE": 0.94, "ωB97M-V": 0.19}, "agreement": "The slab's 4 methods with dispersion agree on the sign, and span 0.11 eV, or 65% of r²SCAN+rVV10's value. RPBE, without dispersion, has the same sign as r²SCAN+rVV10.", "zero_point_term_to_add_eV": {"r²SCAN+rVV10": 0.01}}, {"quantity": "reverse barrier", "definition": "The energy of saddle 1 less that of the path's end. It's the largest such rise on the way back from the path's end.", "eV": {"r²SCAN+rVV10": 0.93, "CCSD(T) on a cluster": 1.03, "HSE06-D3(BJ)": 0.89, "rev-vdW-DF2": 0.78, "RPBE": 0.09, "ωB97M-V": 0.97}, "agreement": "The slab's 4 methods with dispersion span 0.19 eV, or 20% of r²SCAN+rVV10's value.", "zero_point_term_to_add_eV": {"r²SCAN+rVV10": -0.02}}, {"quantity": "largest rise", "definition": "Each method's own largest rise from one state to a later one, between the reactants and the products, among the states that it calculated. In r²SCAN+rVV10 it's from the adsorbed complex to the products apart.", "eV": {"r²SCAN+rVV10": 1.19, "CCSD(T) on a cluster": 1.15, "HSE06-D3(BJ)": 1.2, "rev-vdW-DF2": 0.95, "RPBE": 0.94, "ωB97M-V": 1.17}, "agreement": "The slab's 4 methods with dispersion span 0.25 eV, or 21% of r²SCAN+rVV10's value.", "zero_point_term_to_add_eV": {"r²SCAN+rVV10": -0.04}}, {"quantity": "adsorption energy", "definition": "The energy of the adsorbed complex less that of the reactants apart. It's negative where the gas binds. That state is a chemically bound adduct, with Al96–F90 formed. Only places near the reacting sites were searched.", "eV": {"r²SCAN+rVV10": -0.86, "CCSD(T) on a cluster": -0.82, "HSE06-D3(BJ)": -0.9, "rev-vdW-DF2": -0.69, "RPBE": 0.08, "ωB97M-V": -0.87}, "agreement": "The slab's 4 methods with dispersion agree on the sign, and span 0.21 eV, or 24% of r²SCAN+rVV10's value. RPBE, without dispersion, has the opposite sign to r²SCAN+rVV10.", "zero_point_term_to_add_eV": {"r²SCAN+rVV10": 0.03}}, {"quantity": "reaction energy", "definition": "The energy of the products apart less that of the reactants apart. It's negative where the step releases energy. The surface after was relaxed from this path's end, and may not be in its lowest form.", "eV": {"r²SCAN+rVV10": 0.33, "CCSD(T) on a cluster": 0.34, "HSE06-D3(BJ)": 0.3, "rev-vdW-DF2": 0.26, "RPBE": 0.29, "ωB97M-V": 0.3}, "agreement": "The slab's 4 methods with dispersion agree on the sign, and span 0.07 eV, or 21% of r²SCAN+rVV10's value. RPBE, without dispersion, has the same sign as r²SCAN+rVV10.", "zero_point_term_to_add_eV": {"r²SCAN+rVV10": -0.01}}, {"quantity": "reaction energy before anything leaves", "definition": "The energy of the path's end less that of the reactants apart.", "eV": {"r²SCAN+rVV10": -0.76, "CCSD(T) on a cluster": -0.72, "HSE06-D3(BJ)": -0.74, "rev-vdW-DF2": -0.52, "RPBE": 0.86, "ωB97M-V": -0.77}, "agreement": "The slab's 4 methods with dispersion agree on the sign, and span 0.25 eV, or 33% of r²SCAN+rVV10's value. RPBE, without dispersion, has the opposite sign to r²SCAN+rVV10.", "zero_point_term_to_add_eV": {"r²SCAN+rVV10": 0.04}}, {"quantity": "desorption energy of what leaves", "definition": "The energy of the products apart less that of the path's end. It includes the surface's relaxation afterwards, and no barrier to it was searched for.", "eV": {"r²SCAN+rVV10": 1.09, "CCSD(T) on a cluster": 1.05, "HSE06-D3(BJ)": 1.04, "rev-vdW-DF2": 0.79, "RPBE": -0.56, "ωB97M-V": 1.08}, "agreement": "The slab's 4 methods with dispersion agree on the sign, and span 0.30 eV, or 28% of r²SCAN+rVV10's value. RPBE, without dispersion, has the opposite sign to r²SCAN+rVV10.", "zero_point_term_to_add_eV": {"r²SCAN+rVV10": -0.05}}], "rate_constants": {"about": "log₁₀ of rates in s⁻¹ over one saddle at one site, by harmonic transition-state theory. Each takes its method's energies, and r²SCAN+rVV10's quantum vibrations of the atoms that the zero-point terms cover, with those under 50 cm⁻¹ raised to that. The spread is that of the methods with dispersion. It isn't the whole error, since tunnelling, other paths, anharmonic motion and the other atoms' entropy are left out. None is given where a barrier is too low for the theory, or from a molecule that the method binds by under 3kT. They haven't been checked against measurements, and aren't rates of growth or etching.", "tables": [{"of": "From the gas over saddle 1. It's for a free site and an ideal gas at 1 Torr, and holds while adsorbed molecules mostly desorb again. None is given where they would mostly fill the site. The products lie above this saddle, so the whole step can be far slower.", "rates": [{"celsius": 150, "log10_per_second": {"r²SCAN+rVV10": -2.5, "CCSD(T) on a cluster": -4.3, "HSE06-D3(BJ)": -2.4, "rev-vdW-DF2": -3.6, "RPBE": -11.7, "ωB97M-V": -2.8}, "spread_in_decades": 1.9}, {"celsius": 250, "log10_per_second": {"r²SCAN+rVV10": -2.0, "CCSD(T) on a cluster": -3.4, "HSE06-D3(BJ)": -1.9, "rev-vdW-DF2": -2.9, "RPBE": -9.4, "ωB97M-V": -2.2}, "spread_in_decades": 1.5}, {"celsius": 350, "log10_per_second": {"r²SCAN+rVV10": -1.6, "CCSD(T) on a cluster": -2.8, "HSE06-D3(BJ)": -1.5, "rev-vdW-DF2": -2.4, "RPBE": -7.9, "ωB97M-V": -1.8}, "spread_in_decades": 1.3}]}, {"of": "From the adsorbed complex over saddle 1. The molecule can desorb instead, so this doesn't rank gases by how readily they react. The products lie above this saddle, so the whole step can be far slower.", "rates": [{"celsius": 150, "log10_per_second": {"r²SCAN+rVV10": 0.2, "CCSD(T) on a cluster": -1.2, "HSE06-D3(BJ)": -0.2, "rev-vdW-DF2": 1.0, "RPBE": null, "ωB97M-V": -0.3}, "spread_in_decades": 2.2}, {"celsius": 250, "log10_per_second": {"r²SCAN+rVV10": 2.5, "CCSD(T) on a cluster": 1.4, "HSE06-D3(BJ)": 2.2, "rev-vdW-DF2": 3.1, "RPBE": null, "ωB97M-V": 2.0}, "spread_in_decades": 1.7}, {"celsius": 350, "log10_per_second": {"r²SCAN+rVV10": 4.0, "CCSD(T) on a cluster": 3.1, "HSE06-D3(BJ)": 3.8, "rev-vdW-DF2": 4.6, "RPBE": null, "ωB97M-V": 3.7}, "spread_in_decades": 1.5}]}, {"of": "Backwards from the path's end over saddle 1. The molecule can desorb instead, so this doesn't rank gases by how readily they react.", "rates": [{"celsius": 150, "log10_per_second": {"r²SCAN+rVV10": 2.4, "CCSD(T) on a cluster": 1.1, "HSE06-D3(BJ)": 2.8, "rev-vdW-DF2": 4.1, "RPBE": null, "ωB97M-V": 1.9}, "spread_in_decades": 3.0}, {"celsius": 250, "log10_per_second": {"r²SCAN+rVV10": 4.5, "CCSD(T) on a cluster": 3.5, "HSE06-D3(BJ)": 4.8, "rev-vdW-DF2": 5.8, "RPBE": null, "ωB97M-V": 4.1}, "spread_in_decades": 2.3}, {"celsius": 350, "log10_per_second": {"r²SCAN+rVV10": 5.9, "CCSD(T) on a cluster": 5.0, "HSE06-D3(BJ)": 6.2, "rev-vdW-DF2": 7.0, "RPBE": null, "ωB97M-V": 5.6}, "spread_in_decades": 2.0}]}]}, "notes": ["The bond Al96–F90 is already made at the path's start, so the reagent is chemically bound there, and any barrier to that bond's forming is unknown."], "states": {"about": "All of these are r²SCAN+rVV10's, unless a key names another method. An atom's number is its place in the cell, and a bonded neighbour is any atom within about 1.3 times the sum of the covalent radii, which at a saddle can be a mere contact. Energies count from the surface before the step, with any arriving gas far away. An imaginary wavenumber is from DFT's curvature along a direction that the optimiser's model gave, so its size is a lower limit. Stiff vibrations are the harmonic ones above 1300 cm⁻¹, of the atoms around the reacting bonds alone. A slab's gap and edges are those of the whole thin slab at its k-points, surface states and underside included, so they aren't the material's own. Where a molecule has no bound empty level, its LUMO is a state of its box. The dipole is the whole cell's, and is positive where its positive end is on top.", "in_order": [{"state": "the surface before the step", "is": "a minimum", "lengths_Å": {"F90–Si75": 1.56}, "bonded_neighbours_Å": {"Si75": "F90 1.56, O89 1.61, O80 1.61, O73 1.61", "F90": "Si75 1.56"}, "bader_charges_e": {"Si75": 3.37, "F90": -0.85}, "gap_eV": {"r²SCAN+rVV10": 6.57, "HSE06-D3(BJ)": 7.71}, "band_edges_from_the_vacuum_eV": {"r²SCAN+rVV10": {"highest_filled": -9.01, "lowest_empty": -2.44}, "HSE06-D3(BJ)": {"highest_filled": -9.99, "lowest_empty": -2.28}}, "dipole_e_Å": -1.03}, {"state": "the arriving gas", "is": "a molecule of AlCH₃Cl₂", "lengths_Å": {"Al96–Cl98": 2.09}, "stiff_vibrations_per_cm": [1441, 1443, 3030, 3098, 3125], "bonded_neighbours_Å": {"Al96": "C99 1.92, Cl98 2.09, Cl97 2.09", "Cl98": "Al96 2.09"}, "bader_charges_e": {"Al96": 2.39, "Cl98": -0.83}, "homo_lumo_gap_eV": {"r²SCAN+rVV10": 6.51, "HSE06-D3(BJ)": 7.2}}, {"state": "the adsorbed complex", "is": "a minimum off the path, the lowest that was found with the gas whole, which may lie at another site", "energy_eV": -0.86, "lengths_Å": {"Al96–Cl98": 2.14, "Al96–F90": 2.05, "Al96–Si75": 3.31}, "stiff_vibrations_per_cm": [1445, 1447, 3027, 3102, 3108], "bonded_neighbours_Å": {"Si75": "O89 1.59, O73 1.59, O80 1.60, F90 1.63", "F90": "Si75 1.63, Al96 2.05", "Al96": "C99 1.92, F90 2.05, Cl97 2.11, Cl98 2.14", "Cl98": "Al96 2.14"}, "bader_charges_e": {"Si75": 3.37, "F90": -0.91, "Al96": 2.44, "Cl98": -0.83, "sum over the atoms from the gas": 0.05}, "gap_eV": {"r²SCAN+rVV10": 5.27, "HSE06-D3(BJ)": 6.08}, "dipole_e_Å": -0.82}, {"state": "the path's start", "is": "a minimum", "energy_eV": -0.64, "lengths_Å": {"Cl98–Si75": 3.65, "Al96–F90": 2.05, "Al96–Cl98": 2.12, "F90–Si75": 1.62}}, {"state": "saddle 1", "is": "a saddle", "energy_eV": 0.17, "lengths_Å": {"Cl98–Si75": 2.43, "Al96–F90": 1.85, "Al96–Cl98": 2.23, "F90–Si75": 1.78}, "angles_deg": {"Al96–Cl98–Si75": 83, "F90–Si75–Cl98": 75, "Cl98–Al96–F90": 80, "Si75–F90–Al96": 118}, "imaginary_wavenumber_per_cm": 72, "stiff_vibrations_per_cm": [1439, 1443, 3028, 3097, 3106], "bonded_neighbours_Å": {"Si75": "O89 1.61, O80 1.63, O73 1.63, F90 1.78, Cl98 2.43", "F90": "Si75 1.78, Al96 1.85", "Al96": "F90 1.85, C99 1.92, Cl97 2.09, Cl98 2.23", "Cl98": "Al96 2.23, Si75 2.43"}, "bader_charges_e": {"Si75": 3.32, "F90": -0.91, "Al96": 2.45, "Cl98": -0.78}, "gap_eV": {"r²SCAN+rVV10": 5.46, "HSE06-D3(BJ)": 6.28}, "dipole_e_Å": -1.07}, {"state": "intermediate 1", "is": "a minimum", "energy_eV": -0.47, "lengths_Å": {"Cl98–Si75": 2.07, "Al96–F90": 1.68, "Al96–Cl98": 2.6, "F90–Si75": 2.99}}, {"state": "saddle 2", "is": "a saddle", "energy_eV": -0.27, "lengths_Å": {"Cl98–Si75": 2.02, "Al96–F90": 1.66, "Al96–Cl98": 3.84, "F90–Si75": 4.3}, "angles_deg": {"Al96–Cl98–Si75": 95, "F90–Si75–Cl98": 80, "Cl98–Al96–F90": 99, "Si75–F90–Al96": 86}, "imaginary_wavenumber_per_cm": 40, "stiff_vibrations_per_cm": [1440, 1445, 3038, 3108, 3130], "bonded_neighbours_Å": {"Si75": "O80 1.61, O89 1.61, O73 1.61, Cl98 2.02", "F90": "Al96 1.66", "Al96": "F90 1.66, C99 1.92, Cl97 2.09", "Cl98": "Si75 2.02"}, "bader_charges_e": {"Si75": 3.3, "F90": -0.89, "Al96": 2.44, "Cl98": -0.78}, "gap_eV": {"r²SCAN+rVV10": 5.7, "HSE06-D3(BJ)": 6.54}, "dipole_e_Å": -0.88}, {"state": "the path's end", "is": "a minimum", "energy_eV": -0.76, "lengths_Å": {"Cl98–Si75": 2.01, "Al96–F90": 1.68, "Al96–Cl98": 4.98, "F90–Si75": 5.97}, "stiff_vibrations_per_cm": [1435, 1446, 3028, 3095, 3104], "bonded_neighbours_Å": {"Si75": "O89 1.61, O73 1.61, O80 1.61, Cl98 2.01", "F90": "Al96 1.68", "Al96": "F90 1.68, C99 1.93, O63 1.97, Cl97 2.11", "Cl98": "Si75 2.01"}, "bader_charges_e": {"Si75": 3.3, "F90": -0.89, "Al96": 2.49, "Cl98": -0.77}, "gap_eV": {"r²SCAN+rVV10": 5.2, "HSE06-D3(BJ)": 6.03}, "dipole_e_Å": -1.0, "other_bonds_since_the_reactants": "O63–Al96 formed"}, {"state": "the surface after the step", "is": "a minimum", "lengths_Å": {"Cl98–Si75": 2.01}, "bonded_neighbours_Å": {"Si75": "O89 1.61, O80 1.62, O73 1.62, Cl98 2.01", "Cl98": "Si75 2.01"}, "bader_charges_e": {"Si75": 3.3, "Cl98": -0.77}, "gap_eV": {"r²SCAN+rVV10": 6.57, "HSE06-D3(BJ)": 7.49}, "band_edges_from_the_vacuum_eV": {"r²SCAN+rVV10": {"highest_filled": -8.93, "lowest_empty": -2.36}, "HSE06-D3(BJ)": {"highest_filled": -9.68, "lowest_empty": -2.19}}, "dipole_e_Å": -0.96}, {"state": "the leaving gas", "is": "a molecule of AlCH₃ClF", "lengths_Å": {"Al96–F90": 1.64}, "stiff_vibrations_per_cm": [1443, 1445, 3036, 3099, 3123], "bonded_neighbours_Å": {"F90": "Al96 1.64", "Al96": "F90 1.64, C99 1.92, Cl97 2.09"}, "bader_charges_e": {"F90": -0.89, "Al96": 2.44}, "homo_lumo_gap_eV": {"r²SCAN+rVV10": 6.89, "HSE06-D3(BJ)": 7.41}}]}, "structures": {"about": "Positions in Å of the reacting groups and the atoms that hold them, with the vacuum along +z. The minima and saddles are r²SCAN+rVV10's. The slab is periodic in its plane, so two bonded atoms may be printed a cell apart.", "the path's start": "O63 7.03 2.95 13.42; O73 2.80 8.65 15.18; Si75 1.76 7.48 15.47; O80 0.34 8.04 15.95; O89 1.61 6.45 14.26; F90 2.38 6.61 16.68; Al96 2.49 4.58 16.95; Cl97 2.97 4.59 18.99; Cl98 0.46 4.22 16.48; C99 3.81 4.11 15.62; H100 3.44 4.27 14.60; H101 4.75 4.66 15.74; H102 4.06 3.05 15.70", "saddle 1": "O63 7.01 2.94 13.43; O73 2.74 8.62 15.15; Si75 1.82 7.33 15.53; O80 0.44 8.10 15.94; O89 1.46 6.38 14.29; F90 3.30 6.45 15.97; Al96 3.12 4.90 16.95; Cl97 4.41 5.07 18.59; Cl98 1.15 5.85 17.35; C99 3.06 3.37 15.78; H100 2.43 3.56 14.90; H101 4.06 3.11 15.42; H102 2.66 2.49 16.29", "saddle 2": "O63 7.01 2.92 13.47; O73 2.64 8.67 15.02; Si75 1.71 7.45 15.53; O80 0.27 8.01 15.97; O89 1.52 6.36 14.35; F90 5.25 5.87 13.67; Al96 5.51 5.09 15.11; Cl97 7.19 5.75 16.15; Cl98 2.58 6.56 17.12; C99 4.14 3.83 15.59; H100 3.15 4.25 15.37; H101 4.23 2.92 15.00; H102 4.16 3.54 16.64", "the path's end": "O63 7.03 2.88 13.55; O73 2.71 8.59 15.10; Si75 1.75 7.37 15.56; O80 0.32 7.98 15.99; O89 1.53 6.35 14.33; F90 6.25 5.02 12.41; Al96 5.96 4.49 13.98; Cl97 6.98 5.59 15.45; Cl98 2.57 6.38 17.10; C99 4.21 3.80 14.39; H100 3.47 4.60 14.48; H101 3.83 3.10 13.64; H102 4.20 3.28 15.35"}, "notes_on_the_results": {"doubts": ["This is one patch of 1.5 nm² of one glass, whose sites differ from each other and from other patches'. It has strained small rings, and hollows about 5 Å deep. Its highest filled level lies at its back."]}, "run_times": ["search for a molecule's low forms with the learned potential OrbMol-v2, 2 runs (7 atoms): 12 to 16 s each on 8 vCPUs (AMD EPYC).", "search for the step's paths with the learned potential PET-MAD and D3(BJ) (102 atoms): 6,762 s on 16 vCPUs (AMD EPYC).", "r²SCAN+rVV10 relaxation, with the learned potential PET-MAD choosing the steps, 8 runs (95 to 102 atoms): 49 to 149 s each on 16 vCPUs (AMD EPYC, Intel Xeon).", "r²SCAN+rVV10 single point, with a search for lower electronic states, 13 runs (95 to 102 atoms): 45 to 203 s each on 16 vCPUs (AMD EPYC, Intel Xeon).", "r²SCAN+rVV10 relaxation of a molecule in the DFT code, with the learned potential PET-MAD choosing the steps, 3 runs (7 atoms): 19 to 35 s each on 8 vCPUs (AMD EPYC, Intel Xeon).", "r²SCAN+rVV10 single point of a molecule in the DFT code, with a search for lower electronic states, 5 runs (7 atoms): 25 to 82 s each on 8 vCPUs (AMD EPYC, Intel Xeon).", "r²SCAN+rVV10 search for saddles and their ends in the DFT code, with the learned potential PET-MAD choosing the steps (102 atoms): 1,547 s on 16 vCPUs (Intel Xeon).", "rev-vdW-DF2 single point of a molecule in the DFT code, with a search for lower electronic states, 4 runs (7 atoms): 22 to 67 s each on 8 vCPUs (AMD EPYC, Intel Xeon).", "RPBE single point of a molecule in the DFT code, with a search for lower electronic states, 4 runs (7 atoms): 15 to 33 s each on 8 vCPUs (AMD EPYC, Intel Xeon).", "HSE06-D3(BJ) single point of a molecule in the DFT code, with a search for lower electronic states, 4 runs (7 atoms): 30 to 79 s each on 8 vCPUs (AMD EPYC, Intel Xeon).", "ωB97M-V single point of a molecule in the DFT code, with a search for lower electronic states, 2 runs (7 atoms): 51 to 107 s each on 8 vCPUs (AMD EPYC, Intel Xeon).", "rev-vdW-DF2 single point, with a search for lower electronic states, 3 runs (95 atoms): 32 to 65 s each on 16 vCPUs (AMD EPYC).", "RPBE single point, with a search for lower electronic states, 3 runs (95 atoms): 28 to 64 s each on 16 vCPUs (AMD EPYC, Intel Xeon).", "HSE06-D3(BJ) single point, with a search for lower electronic states, 2 runs (95 atoms): 13 s each on one H200.", "ωB97M-V single point, with a search for lower electronic states, 2 runs (95 atoms): 22 to 24 s each on one H200.", "rev-vdW-DF2 single points on 5 structures in the DFT code, with a search for lower electronic states (102 atoms): 288 s on 16 vCPUs (Intel Xeon).", "RPBE single points on 5 structures in the DFT code, with a search for lower electronic states (102 atoms): 151 s on 16 vCPUs (AMD EPYC).", "HSE06-D3(BJ) single points on 5 structures in the DFT code, with a search for lower electronic states (102 atoms): 74 s on one H100.", "ωB97M-V single points on 5 structures in the DFT code, with a search for lower electronic states (102 atoms): 134 s on one H100.", "r²SCAN+rVV10 force constants by finite differences in the DFT code, 6 runs (95 to 102 atoms): 213 to 1,045 s each on 16 vCPUs (AMD EPYC, Intel Xeon).", "r²SCAN+rVV10 force constants by finite differences in the DFT code, 2 runs (7 atoms): 154 to 240 s each on 8 vCPUs (AMD EPYC, Intel Xeon).", "search for bound states with the learned potential PET-MAD and D3(BJ) (102 atoms): 362 s on 16 vCPUs (Intel Xeon).", "search for low forms with the learned potential PET-MAD and D3(BJ) (95 atoms): 920 s on 16 vCPUs (Intel Xeon).", "HSE06-D3(BJ) single point, with a search for lower electronic states (95 atoms): 477 s on 16 vCPUs (Intel Xeon).", "ωB97M-V single point, with a search for lower electronic states (95 atoms): 462 s on 16 vCPUs (AMD EPYC).", "r²SCAN+rVV10 relaxation of a molecule in the DFT code, with the learned potential OrbMol-v2 choosing the steps, 2 runs (7 atoms): 20 to 31 s each on 16 vCPUs (AMD EPYC).", "a run of the DFT code that needed more memory, 2 runs (7 atoms): 47 to 75 s each on 8 vCPUs (AMD EPYC).", "ωB97M-V single point of a molecule in the DFT code, with a search for lower electronic states, 2 runs (7 atoms): 16 to 18 s each on one H200.", "single points of a molecule or a capped cluster in HSE06-D3(BJ), ωB97M-V, r²SCAN+rVV10, in a triple-zeta basis, in the DFT code, 8 runs (7 to 24 atoms): 6 to 75 s each on 8 vCPUs (AMD EPYC, Intel Xeon).", "CCSD(T) of a molecule or a capped cluster in a triple-zeta basis, with MP2 in a quadruple-zeta one, in the DFT code, 2 runs (17 atoms): 45 to 54 s each on 16 vCPUs (Intel Xeon).", "CCSD(T) of a molecule or a capped cluster in a triple-zeta basis, with MP2 in a quadruple-zeta one, in the DFT code, 2 runs (7 atoms): 16 s each on 8 vCPUs (AMD EPYC).", "CCSD(T) of a molecule or a capped cluster in a triple-zeta basis, with MP2 in a quadruple-zeta one, in the DFT code, 4 runs (24 atoms): 71 to 340 s each on 32 vCPUs (AMD EPYC, Intel Xeon)."]}